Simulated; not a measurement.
{"formula": "RuRh2Pt3", "space_group": "P2_1/m", "property": "plasma frequency and Fermi velocity", "method": {"name": "r²SCAN", "program": "The DFT code and BoltzTraP2 26.3.1", "known_error": "In our tests on 28 metals, its plasma frequencies missed the measured ones by 13% in the median and were mostly too high, most of all in the magnets Fe and FeSn, at 1.7 and 2.6 times the measured."}, "notes": ["BoltzTraP2 interpolated the bands from 13973 irreducible k-points. The sums over the Fermi surface are at 300 K, without spin–orbit coupling. The plasma frequency is Drude's, unscreened. All electrons are taken to have one mean free path λ, which isn't calculated. Correlations that make electrons heavier are left out.", "These are the figures of the magnetic order that is given, and can change much with that order.", "The remaining notes are on the crystal's structure and ground state.", "The magnetic orders were compared without spin–orbit coupling, which is strong on Ru, and can change which is lowest."], "caution": "The crystal's structure or ground state is in some doubt; see the notes after the results.", "structure": {"cell": {"a": 5.483, "b": 3.863, "c": 8.198, "beta": 90.16}, "sites": [["Ru", "2e", 0.1235, 0.25, 0.2464], ["Rh", "2e", 0.1179, 0.25, 0.9201], ["Rh", "2e", 0.6296, 0.25, 0.5866], ["Pt", "2e", 0.1232, 0.25, 0.5827], ["Pt", "2e", 0.6268, 0.25, 0.2525], ["Pt", "2e", 0.6293, 0.25, 0.9126]], "relaxed_in": "r²SCAN", "starting_structure": "a calculated one from the Alexandria database"}, "values": {"plasma_frequency_eV": 4.83, "rms_fermi_velocity_1e5_m_per_s": 3.24, "resistivity_times_mean_free_path_1e-16_ohm_m2": 7.51, "lowest_plasma_frequency_eV": 4.27, "highest_plasma_frequency_eV": 5.42, "resistivity_times_mean_free_path_along_best_axis_1e-16_ohm_m2": 6.3, "resistivity_times_mean_free_path_along_worst_axis_1e-16_ohm_m2": 8.96}, "ground_state": {"method": "r²SCAN", "program": "dft", "energy_above_hull_meV_per_atom": 29, "magnetic_order": "antiferromagnetic", "kind_of_order_is_decided_in_this_method": false}, "notes_on_the_results": {"notes": ["The plasma frequency is 5.42 eV at 3° from a, 4.74 at 3° from the normal to the ab plane and 4.27 along b, with a root mean square of 4.83. On their own k-mesh, these sums have 1.24 states per eV and atom at the Fermi level.", "The resistivity times λ is 6.30 × 10⁻¹⁶ Ω m² along a, 7.74 along c and 8.96 along b, with a harmonic mean of 7.51.", "The remaining notes are on the crystal's structure and ground state.", "The magnetic order is undecided, since the lowest states are too close to rank with confidence. DFT often gives a metal weak moments that the real one lacks, so this one's may not be real.", "Spin–orbit coupling takes the ground state's largest spin moment from 0.61 to 0.42 μB."]}, "run_times": {"this_property": ["r²SCAN single point with band energies, 69 runs (12 atoms, 480 k-points, spin-polarised): from 79 s (bands at 389 k-points) to 2.6 min (bands at 322 k-points) on 16 vCPUs, summing to 2.1 h.", "BoltzTraP2, band interpolation and Boltzmann transport, 4 runs (12 atoms): from 11 s (32 bands, 118 irreducible k-points) to 34 s (32 bands, 2,328 irreducible k-points) on 4 vCPUs (Intel Xeon), summing to 70 s.", "BoltzTraP2, band interpolation and Boltzmann transport, 2 runs (12 atoms, 32 bands): 4.0 min (6,562 irreducible k-points) and 9.0 min (13,973 irreducible k-points) on 32 vCPUs.", "Together these used 40 vCPU-hours."]}}